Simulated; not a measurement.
{"formula": "HgZn2Se3", "space_group": "Cc", "property": "band gap", "method": {"name": "HSE06, without phonons or spin–orbit coupling, but for the values that name the coupling", "program": "dft", "known_error": "In our tests on 150 semiconductors to which it gave 1 to 4 eV, HSE06 missed the measured gap by 0.3 eV on average, and was up to about 1 eV too narrow in ionic ones."}, "notes": ["The change that spin–orbit coupling makes to the gap is from HSE06 made self-consistent with it.", "In our tests on 16 gaps under 4 eV, HSE06 with the coupling was 0.2 eV narrower than measured on average, and it can be 1 eV narrower in an ionic crystal."], "structure": {"cell": {"a": 7.094, "b": 12.335, "c": 7.073, "beta": 109.09}, "sites": [["Hg", "4a", 0, 0.0873, 0], ["Zn", "4a", 0.0025, 0.417, 0.0037], ["Zn", "4a", 0.0034, 0.2545, 0.5056], ["Se", "4a", 0.1055, 0.4184, 0.3698], ["Se", "4a", 0.1379, 0.2629, 0.8726], ["Se", "4a", 0.1405, 0.0947, 0.3961]], "relaxed_in": "r²SCAN+rVV10", "starting_structure": "a calculated one from the Alexandria database"}, "values": {"band_gap_eV": 1.44, "gap_type": "direct", "valence_top_at": "Γ", "conduction_bottom_at": "Γ", "least_direct_gap_eV": 1.44, "band_gap_with_spin_orbit_eV": 1.31, "least_direct_gap_with_spin_orbit_eV": 1.31}, "ground_state": {"method": "r²SCAN+rVV10", "program": "dft", "energy_above_hull_meV_per_atom": 15, "band_gap_eV": 0.87, "band_gap_with_spin_orbit_eV": 0.76, "magnetic_order": "none"}, "run_times": {"this_property": ["HSE06 single point, 2 runs (12 atoms): 13 s (18 k-points) and 26 s (4×4×4 k-mesh) on 16 vCPUs (AMD EPYC).", "HSE06+SOC single point (12 atoms, 18 k-points): 1.9 min on 16 vCPUs (AMD EPYC).", "Together these used 40 vCPU-minutes."]}}